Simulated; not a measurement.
{"formula": "KBC4N4", "space_group": "I4_1/a", "property": "electric field gradients and quadrupole couplings", "method": {"name": "r²SCAN", "program": "dft", "known_error": "In our tests on 74 crystals, 83 quadrupole couplings of various elements lay typically 10% from the measured ones, and within 25% four times in five, though small ones can be far off."}, "notes": ["The gradients are for atoms at rest. Vzz is the tensor's principal value of largest size. A coupling is the size of eQVzz/h, for the isotope's tabulated quadrupole moment Q (Stone, IAEA, INDC(NDS)-0833, 2021).", "The remaining notes are on the crystal's structure and ground state.", "The gap in r²SCAN is typically 20 to 30% too narrow, by our tests."], "structure": {"origin_choice": 2, "cell": {"a": 6.992, "c": 14.18}, "sites": [["K", "4a", 0, 0.25, 0.125], ["B", "4b", 0, 0.25, 0.625], ["C", "16f", 0.1075, 0.0974, 0.6883], ["N", "16f", 0.1872, 0.4845, 0.2672]], "relaxed_in": "r²SCAN", "starting_structure": "a calculated one from the Materials Project"}, "values": {"sites": {"K": {"Vzz_1e21_V_per_m2": -0.79, "asymmetry": 0.0, "isotope": "39K", "quadrupole_coupling_size_MHz": 1.16, "highest_NQR_line_MHz": 0.578}, "B": {"Vzz_1e21_V_per_m2": 0.021, "asymmetry": 0.0, "Vzz_axis": "along c", "isotope": "11B", "quadrupole_coupling_size_MHz": 0.021, "highest_NQR_line_MHz": 0.01}, "C": {"Vzz_1e21_V_per_m2": -4.9, "asymmetry": 0.05}, "N": {"Vzz_1e21_V_per_m2": -8.74, "asymmetry": 0.03, "isotope": "14N", "quadrupole_coupling_size_MHz": 4.32, "highest_NQR_line_MHz": 3.27}}}, "ground_state": {"method": "r²SCAN", "program": "dft", "energy_above_hull_meV_per_atom": 403, "magnetic_order": "none"}, "notes_on_the_results": {"notes": ["By Löwdin's projections, B's p orbital along the axis of Vzz holds 0.80 electrons, and the two across it 0.81 each on average. These counts move charge from anions to cations, so they compare only between sites with like neighbours, and to about 0.03 electron. In our tests an imbalance of under 0.2 electron followed the gradient poorly."]}, "run_times": {"this_property": ["r²SCAN single point with electric field gradients (20 atoms, 128 k-points): 14 s on 4 vCPUs (Intel Xeon).", "r²SCAN single point (20 atoms, 128 k-points): 27 s on 4 vCPUs (Intel Xeon).", "Together these used 2.7 vCPU-minutes."]}}